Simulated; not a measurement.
{"material": "K(110) on HfO₂(210) (polar orthorhombic hafnia structure)", "family": "metal films on oxides and halides", "design": {"metal": "K(110)", "substrate": "o-HfO2(210)"}, "interface": "K(110) on HfO₂(210) (polar orthorhombic hafnia structure)", "metal_structure": "bcc", "model": "A clean film on a clean face, at 0 K. It is strained to a common cell with at least six of its atoms to a layer, and never to a smaller one or a multiple of that, even where the two lattices match, so it usually meets the face at many different sites. The work of adhesion is the work to part them, or twice the metal's surface energy if that is less. The contact angle follows from it by the Young–Dupré equation.", "method": "r²SCAN+rVV10 with PAW at 450 eV, in the DFT code. The learned potential PET-MAD searched for the face's reconstruction and the film's placing, and DFT relaxed the lowest that it found, with the ceramic's lower half held and the film's outer layers rigid. There is no dipole correction. Each material's crystal and surface energy, and an insulator's band edges, were calculated once beforehand, and aren't among this design's timed runs.", "check_against_measurements": {"summary": "The work of adhesion was compared with published wetting, mostly read at second hand (Harding 1970, Ogino 1973, Li 1992, Gladkikh 2015, and others). Nearly all is of liquid drops, whose works were divided by 0.78, the median ratio of the liquids' measured tensions to the calculated surface energies. On 46 pairs, changes were 0.73 J/m² off, against 0.84 for predicting none, but changes of substrate alone were no better than predicting none, and Fe, Co and Ni on silica came out about 1 J/m² too low. So the least change is supported only for a change of metal. A single contact angle, fitted to all pairs, does better, at 0.60. Pairs that reacted in the laboratory were left out, though some are allowed here, such as Ti on MgO. The angle was not scored, and the height and the barrier are unchecked. Three pairs that were found later, on Y₂O₃ and BaTiO₃, were missed by 0.4 to 0.6 J/m², and leave those figures nearly as they are. Only 16 of the listed crystals were compared, so the rest are unchecked, as are films of Sb, Bi and compounds.", "properties": {"work of adhesion": {"bar": "missed, with an error in a change of 0.73 J/m² where at most 0.45 was allowed, and 73% of signs right where 80% were needed", "least_change_taken_as_resolved": "0.8 J/m²"}}, "failed": {"a work of adhesion's change between two substrates": "an error in a change of 0.68 J/m², against a bar of 0.45 and 0.60 for predicting no change"}}, "caution": "Some of these results are doubtful; see the notes after them.", "work_of_adhesion_J_per_m2": 0.26, "work_to_part_J_per_m2": 0.8, "work_to_part_before_sides_relax_J_per_m2": 1.04, "work_to_part_by_PET_MAD_J_per_m2": 0.81, "given_back_as_sides_relax_J_per_m2": {"film": 0.11, "ceramic": 0.13}, "contact_angle_degrees": 0, "metal_surface_energy_J_per_m2": 0.13, "ceramic_surface_energy_mean_of_both_faces_J_per_m2": 1.91, "first_layer_above_highest_ceramic_atom_angstrom": 1.65, "first_layer_to_nearest_ceramic_atom": {"K–O": {"least_angstrom": 2.58, "mean_angstrom": 2.64, "film_atoms": 6, "film_atoms_near_the_least": 6, "near_means_within_angstrom": 0.35}, "K–Hf": {"least_angstrom": 3.57, "mean_angstrom": 3.66, "film_atoms": 6, "film_atoms_near_the_least": 6, "near_means_within_angstrom": 0.35}}, "in_the_top_angstrom_of_a_cell_of_the_bare_face": "4 O and 2 Hf", "area_angstrom2": 114.2, "film_principal_strains": [0.0063, -0.0484], "angle_as_laid_between_film_shortest_in_plane_bond_and_face_shortest_repeat_degrees": 56.2, "k_mesh": [5, 1, 1], "electron_barrier_with_HSE06_edges_eV": 1.36, "ceramic_HSE06_gap_on_its_mesh_eV": 6.14, "barrier_range_over_the_middle_atoms_eV": 0.86, "barrier_definition": "The bulk's HSE06 conduction edge, lined up on the electrostatic potential at the slab's middle atoms, less the slab's r²SCAN+rVV10 Fermi level. The range is the span of those atoms' line-ups. That span is between single sites of a thin, relaxed slab, and isn't the mean's error. In 173 test designs the innermost atoms alone moved the mean by at most about 0.25 eV.", "bulk_HSE06_and_r2SCAN_edges_seconds_on_16_CPUs": 103, "crystals": ["HfO₂ is indexed in Pca21, with a = 5.230 Å, b = 5.018 Å, c = 5.045 Å, as DFT relaxed it. It started from the Materials Project's entry mp-685097, which PET-MAD relaxed first."], "structure_relaxed_by_PET_MAD": {"cell_angstrom": [[0.0, 5.045, 0.0], [-22.634, 0.0, 0.0], [0.0, 0.0, 33.185]], "elements": ["O", "O", "Hf", "Hf", "Hf", "Hf", "O", "O", "O", "O", "O", "O", "O", "O", "O", "O", "O", "O", "Hf", "Hf", "Hf", "Hf", "O", "O", "O", "O", "Hf", "Hf", "Hf", "Hf", "O", "O", "O", "O", "O", "O", "O", "O", "O", "O", "O", "O", "Hf", "Hf", "Hf", "Hf", "O", "O", "O", "O", "Hf", "Hf", "Hf", "Hf", "O", "O", "O", "O", "O", "O", "O", "O", "O", "O", "O", "O", "Hf", "Hf", "Hf", "Hf", "O", "O", "O", "O", "Hf", "Hf", "Hf", "Hf", "O", "O", "O", "O", "O", "O", "O", "O", "O", "O", "O", "O", "Hf", "Hf", "Hf", "Hf", "O", "O", "K", "K", "K", "K", "K", "K", "K", "K", "K", "K", "K", "K", "K", "K", "K", "K", "K", "K", "K", "K", "K", "K", "K", "K"], "positions_angstrom": [[-1.118, 0.884, 5.508], [-12.435, 0.884, 5.508], [-11.105, 2.067, 6.302], [-22.422, 2.067, 6.302], [-5.376, 0.134, 6.146], [-16.693, 0.134, 6.146], [-6.917, 1.157, 5.5], [-18.234, 1.157, 5.5], [-3.79, 1.349, 6.277], [-15.107, 1.349, 6.277], [-3.675, 3.916, 6.505], [-14.992, 3.916, 6.505], [-9.489, 0.938, 6.467], [-20.806, 0.938, 6.467], [-9.478, 3.449, 6.583], [-20.796, 3.449, 6.583], [-6.132, 3.438, 6.861], [-17.449, 3.438, 6.861], [-7.842, 2.287, 6.874], [-19.159, 2.287, 6.874], [-2.191, 0.112, 7.008], [-13.508, 0.112, 7.008], [-0.951, 3.43, 7.223], [-12.268, 3.43, 7.223], [-5.636, 0.897, 7.959], [-16.953, 0.897, 7.959], [-4.301, 2.605, 7.928], [-15.618, 2.605, 7.928], [-9.731, 4.888, 8.193], [-21.048, 4.888, 8.193], [-0.27, 0.979, 8.012], [-11.587, 0.979, 8.012], [-8.145, 1.214, 8.583], [-19.462, 1.214, 8.583], [-8.065, 3.75, 8.79], [-19.382, 3.75, 8.79], [-2.804, 1.268, 8.686], [-14.121, 1.268, 8.686], [-2.764, 3.77, 8.994], [-14.081, 3.77, 8.994], [-10.512, 3.242, 9.258], [-21.829, 3.242, 9.258], [-1.077, 2.526, 9.221], [-12.394, 2.526, 9.221], [-6.578, 0.004, 9.523], [-17.895, 0.004, 9.523], [-5.469, 3.215, 9.529], [-16.786, 3.215, 9.529], [-9.996, 0.745, 10.288], [-21.31, 0.74, 10.291], [-8.843, 2.484, 10.262], [-20.159, 2.481, 10.261], [-2.918, 0.079, 10.499], [-14.235, 0.077, 10.5], [-4.856, 0.706, 10.619], [-16.173, 0.702, 10.616], [-1.31, 1.335, 10.893], [-12.63, 1.336, 10.895], [-1.234, 3.87, 11.124], [-12.551, 3.871, 11.121], [-7.322, 1.201, 11.069], [-18.639, 1.197, 11.072], [-7.25, 3.715, 11.193], [-18.568, 3.711, 11.191], [-3.754, 3.532, 11.745], [-15.07, 3.525, 11.743], [-5.634, 2.41, 11.509], [-16.952, 2.405, 11.503], [-11.051, 0.104, 11.914], [-22.367, 0.099, 11.915], [-9.698, 3.465, 11.927], [-21.016, 3.451, 11.93], [-3.12, 1.009, 12.65], [-14.439, 0.999, 12.652], [-1.883, 2.687, 12.743], [-13.2, 2.682, 12.738], [-7.584, 4.811, 12.867], [-18.903, 4.791, 12.873], [-9.265, 0.934, 13.022], [-20.586, 0.912, 13.031], [-5.979, 0.916, 13.37], [-17.301, 0.89, 13.377], [-5.899, 3.448, 13.269], [-17.214, 3.424, 13.27], [-0.421, 1.41, 13.356], [-11.733, 1.418, 13.353], [-0.288, 3.874, 13.589], [-11.61, 3.881, 13.583], [-8.405, 3.699, 14.382], [-19.72, 3.672, 14.386], [-10.015, 2.648, 13.78], [-21.334, 2.63, 13.782], [-4.321, 4.665, 13.38], [-15.641, 4.649, 13.383], [-2.987, 3.519, 14.293], [-14.304, 3.504, 14.292], [-12.724, 5.232, 15.524], [-9.132, 4.92, 16.75], [-20.5, 4.787, 16.779], [-17.644, 7.37, 15.585], [-28.936, 2.407, 15.591], [-24.032, 5.229, 15.552], [-12.07, 6.151, 20.199], [-8.093, 3.01, 20.388], [-19.174, 6.495, 20.363], [-15.718, 4.085, 19.164], [-27.172, 5.35, 19.339], [-23.354, 2.826, 19.763], [-12.453, 3.428, 23.936], [-8.681, 5.951, 23.936], [-19.998, 3.428, 23.936], [-16.226, 5.951, 23.936], [-27.543, 3.428, 23.936], [-23.77, 5.951, 23.936], [-12.453, 5.951, 27.685], [-8.681, 3.428, 27.685], [-19.998, 5.951, 27.685], [-16.226, 3.428, 27.685], [-27.543, 5.951, 27.685], [-23.77, 3.428, 27.685]]}, "structure_relaxed_by_DFT": {"cell_angstrom": [[0.0, 5.045, 0.0], [-22.634, 0.0, 0.0], [0.0, 0.0, 33.185]], "elements": ["O", "O", "Hf", "Hf", "Hf", "Hf", "O", "O", "O", "O", "O", "O", "O", "O", "O", "O", "O", "O", "Hf", "Hf", "Hf", "Hf", "O", "O", "O", "O", "Hf", "Hf", "Hf", "Hf", "O", "O", "O", "O", "O", "O", "O", "O", "O", "O", "O", "O", "Hf", "Hf", "Hf", "Hf", "O", "O", "O", "O", "Hf", "Hf", "Hf", "Hf", "O", "O", "O", "O", "O", "O", "O", "O", "O", "O", "O", "O", "Hf", "Hf", "Hf", "Hf", "O", "O", "O", "O", "Hf", "Hf", "Hf", "Hf", "O", "O", "O", "O", "O", "O", "O", "O", "O", "O", "O", "O", "Hf", "Hf", "Hf", "Hf", "O", "O", "K", "K", "K", "K", "K", "K", "K", "K", "K", "K", "K", "K", "K", "K", "K", "K", "K", "K", "K", "K", "K", "K", "K", "K"], "positions_angstrom": [[-1.118, 0.884, 5.508], [-12.435, 0.884, 5.508], [-11.105, 2.067, 6.302], [-22.422, 2.067, 6.302], [-5.376, 0.134, 6.146], [-16.693, 0.134, 6.146], [-6.917, 1.157, 5.5], [-18.234, 1.157, 5.5], [-3.79, 1.349, 6.277], [-15.107, 1.349, 6.277], [-3.675, 3.916, 6.505], [-14.992, 3.916, 6.505], [-9.489, 0.938, 6.467], [-20.806, 0.938, 6.467], [-9.478, 3.449, 6.583], [-20.796, 3.449, 6.583], [-6.132, 3.438, 6.861], [-17.449, 3.438, 6.861], [-7.842, 2.287, 6.874], [-19.159, 2.287, 6.874], [-2.191, 0.112, 7.008], [-13.508, 0.112, 7.008], [-0.951, 3.43, 7.223], [-12.268, 3.43, 7.223], [-5.636, 0.897, 7.959], [-16.953, 0.897, 7.959], [-4.301, 2.605, 7.928], [-15.618, 2.605, 7.928], [-9.731, 4.888, 8.193], [-21.048, 4.888, 8.193], [-0.27, 0.979, 8.012], [-11.587, 0.979, 8.012], [-8.145, 1.214, 8.583], [-19.462, 1.214, 8.583], [-8.065, 3.75, 8.79], [-19.382, 3.75, 8.79], [-2.804, 1.268, 8.686], [-14.121, 1.268, 8.686], [-2.764, 3.77, 8.994], [-14.081, 3.77, 8.994], [-10.512, 3.242, 9.258], [-21.829, 3.242, 9.258], [-1.077, 2.526, 9.221], [-12.394, 2.526, 9.221], [-6.578, 0.004, 9.523], [-17.895, 0.004, 9.523], [-5.469, 3.215, 9.529], [-16.786, 3.215, 9.529], [-9.988, 0.734, 10.237], [-21.304, 0.733, 10.238], [-8.831, 2.478, 10.291], [-20.149, 2.477, 10.29], [-2.952, 0.052, 10.562], [-14.269, 0.049, 10.564], [-4.856, 0.729, 10.546], [-16.172, 0.726, 10.547], [-1.302, 1.295, 10.84], [-12.622, 1.295, 10.843], [-1.219, 3.838, 11.097], [-12.536, 3.838, 11.097], [-7.322, 1.208, 11.021], [-18.641, 1.205, 11.02], [-7.207, 3.714, 11.206], [-18.523, 3.71, 11.203], [-3.748, 3.495, 11.747], [-15.066, 3.488, 11.747], [-5.589, 2.407, 11.579], [-16.909, 2.4, 11.578], [-11.043, 0.079, 11.898], [-22.361, 0.078, 11.898], [-9.679, 3.466, 11.882], [-20.991, 3.466, 11.885], [-3.115, 0.93, 12.599], [-14.431, 0.921, 12.607], [-1.9, 2.662, 12.728], [-13.215, 2.656, 12.726], [-7.555, 4.815, 12.86], [-18.88, 4.801, 12.86], [-9.254, 0.943, 12.936], [-20.572, 0.937, 12.938], [-5.95, 0.985, 13.204], [-17.271, 0.967, 13.2], [-5.866, 3.518, 13.319], [-17.187, 3.501, 13.321], [-0.411, 1.398, 13.308], [-11.724, 1.4, 13.308], [-0.26, 3.874, 13.541], [-11.577, 3.875, 13.542], [-8.414, 3.709, 14.326], [-19.732, 3.695, 14.33], [-10.02, 2.618, 13.776], [-21.342, 2.611, 13.777], [-4.304, 4.704, 13.601], [-15.625, 4.688, 13.6], [-2.902, 3.438, 14.257], [-14.219, 3.427, 14.259], [-12.687, 5.158, 15.573], [-9.017, 4.7, 16.741], [-20.316, 4.573, 16.781], [-17.587, 7.335, 15.57], [-28.856, 2.365, 15.602], [-23.992, 5.148, 15.594], [-11.801, 6.407, 19.903], [-7.824, 3.079, 20.335], [-19.026, 6.293, 20.309], [-15.504, 3.948, 18.842], [-26.93, 5.435, 19.004], [-23.106, 2.947, 19.821], [-12.428, 3.415, 23.866], [-8.656, 5.938, 23.866], [-19.973, 3.415, 23.866], [-16.201, 5.938, 23.866], [-27.518, 3.415, 23.866], [-23.746, 5.938, 23.866], [-12.428, 5.938, 27.615], [-8.656, 3.415, 27.615], [-19.973, 5.938, 27.615], [-16.201, 3.415, 27.615], [-27.518, 5.938, 27.615], [-23.746, 3.415, 27.615]]}, "work_of_adhesion_is_capped": "The calculated work to part is larger than the metal's own work of cohesion, so the work of adhesion is the latter. The work to part is the interface's, and a margin of under about 0.1 J/m² doesn't settle which would break first.", "notes_on_the_results": {"warnings": ["The first layer's atoms have moved sideways against one another by 1.3 Å in rms, so that layer has turned or rearranged under the rest of the film, and the results are for that structure. In PET-MAD this placing takes 0.81 J/m² to part, against a median of 0.78 for all 16."]}, "run_times": ["search of a film's placings with PET-MAD (120 atoms): 144 s on 16 vCPUs (AMD EPYC).", "r²SCAN+rVV10 relaxation of a slab, 5 runs (24 to 120 atoms): 17 to 1,151 s each on 16 vCPUs (AMD EPYC).", "r²SCAN+rVV10 levels of a slab (120 atoms): 128 s on 16 vCPUs (Intel Xeon)."]}